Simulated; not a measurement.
{"formula": "VW2Ru9", "space_group": "P4/mmm", "property": "relaxed structure and formation energy", "method": {"name": "r²SCAN", "program": "dft", "known_error": "On alloys and other crystals with few anions or none in our tests, it missed measured formation enthalpies by 0.05 eV per atom and volumes by 1.5% on average. Its competing phases and elements may have used any of our builds. Put on one zero, their energies agreed within 0.13 meV per atom in nine of ten, but about one magnetic run in fifty ended in another state."}, "notes": ["A learned potential took the relaxation's first steps, and DFT finished it. No distortion of lower symmetry was looked for, except any that an order of spins or orbitals brings, so the crystal may be unstable against one.", "The values with spin–orbit coupling rest on a further run, with no atom moved. All the others leave it out.", "The hull is built from a list of measured and predicted phases of these elements, in the same method. Most of those were relaxed by a learned potential and then loosely by DFT, which in a few left the potential's cell as it was.", "In our tests the cohesive energies of 22 transition metals missed by 0.4 eV per atom on average, and a compound carries its elements' errors in proportion.", "The states at the Fermi level are averaged over about 0.1 eV.", "A label such as Ru1 counts that element's sites, in the structure's order.", "The formation energy is relative to bcc V, bcc W and hcp Ru.", "Our list of phases has no other structure of this formula, so none was compared."], "values": {"formation_energy_eV_per_atom": -0.038, "energy_above_hull_meV_per_atom": 66, "cohesive_energy_eV_per_atom": 6.48, "band_gap_eV": 0.0, "states_at_fermi_level_per_eV_per_atom": 0.9, "unenhanced_sommerfeld_coefficient_mJ_per_K2_per_mol_of_atoms": 2.12, "density_g_per_cm3": 13.25, "volume_Å3_per_atom": 13.87, "magnetic_order": "none", "formation_energy_with_spin_orbit_eV_per_atom": -0.035, "band_gap_with_spin_orbit_eV": 0.0, "states_at_fermi_level_with_spin_orbit_per_eV_per_atom": 0.9, "dimensions_of_bonding": 3, "is_polar": false, "nearest_neighbours_Å": {"Ru–Ru": 2.67, "V–Ru": 2.67, "W–Ru": 2.7}, "neighbours": {"V": "12 Ru (8 at 2.67 and 4 at 2.70 Å) [cuboctahedron]", "W": "12 Ru (8 at 2.70 and 4 at 2.72 Å) [cuboctahedron]", "Ru1": "8 Ru at 2.67 Å and 4 V at 2.70 Å [cuboctahedron]", "Ru2": "8 Ru (4 at 2.70 and 4 at 2.71 Å) and 4 W at 2.72 Å [cuboctahedron]", "Ru3": "4 W at 2.70 Å and 8 Ru at 2.71 Å [cuboctahedron]", "Ru4": "2 V at 2.67 Å, 8 Ru (2 at 2.67, 4 at 2.70 and 2 at 2.71 Å) and 2 W at 2.70 Å [cuboctahedron]"}, "shortest_distances_of_other_pairs_Å": {"V–W": 3.78, "V–V": 3.82, "W–W": 3.82}, "lowest_mixture_of_other_formulas": [{"formula": "W3Ru13", "space_group": "P-6m2", "share_of_atoms": 0.444, "formation_energy_eV_per_atom": -0.052, "structure_is_from": "our own calculations"}, {"formula": "WRu3", "space_group": "P6_3/mmc", "share_of_atoms": 0.333, "formation_energy_eV_per_atom": -0.051, "structure_is_from": "the Materials Project"}, {"formula": "V3Ru5", "space_group": "Pbam", "share_of_atoms": 0.222, "formation_energy_eV_per_atom": -0.29, "structure_is_by_analogy": true}], "energy_above_that_mixture_meV_per_atom": 66}, "structure": {"cell": {"a": 3.817, "c": 11.426}, "sites": [["V", "1a", 0, 0, 0], ["W", "2g", 0, 0, 0.3306], ["Ru", "1c", 0.5, 0.5, 0], ["Ru", "2e", 0, 0.5, 0.5], ["Ru", "2h", 0.5, 0.5, 0.332], ["Ru", "4i", 0, 0.5, 0.1635]], "relaxed_in": "r²SCAN", "before_relaxation": {"source": "a calculated one from the Alexandria database", "space_group": "P4/mmm", "cell": {"a": 3.852, "c": 11.516}, "sites": [["V", "1a", 0, 0, 0], ["W", "2g", 0, 0, 0.3307], ["Ru", "1c", 0.5, 0.5, 0], ["Ru", "2e", 0, 0.5, 0.5], ["Ru", "2h", 0.5, 0.5, 0.332], ["Ru", "4i", 0, 0.5, 0.1633]]}}, "notes_on_the_results": {"notes": ["No lower state came from starting with parallel or opposed spins."]}, "run_times": {"relaxation_and_ground_state": ["The learned potential PET-OMat, first guess at the structure, which DFT may not use (12 atoms): 8 s on 4 vCPUs (AMD EPYC).", "r²SCAN single point, 20 runs (12 atoms): from 13 s (196 k-points, light settings) to 1.7 min (243 k-points, spin-polarised, light settings) on 4 vCPUs (Intel Xeon), summing to 12 min.", "r²SCAN single point (24 atoms, 98 k-points, spin-polarised, light settings): 12 s on 16 vCPUs (Intel Xeon).", "r²SCAN relaxation (12 atoms, 256 k-points, 5 steps): 9 s on 16 vCPUs (Intel Xeon).", "r²SCAN single point with band energies (12 atoms, 256 k-points, bands at 126 k-points): 10 s on 16 vCPUs (Intel Xeon).", "r²SCAN single point with density of states (12 atoms, 128 k-points, 1,024-point k-mesh for the density of states): 47 s on 4 vCPUs (Intel Xeon).", "r²SCAN+SOC single point with density of states (12 atoms, 128 k-points, 1,024-point k-mesh for the density of states): 46 s on 16 vCPUs (Intel Xeon).", "Together these used 70 vCPU-minutes."]}}